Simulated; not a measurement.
{"formula": "Tl3ErBi2S6", "space_group": "C2/m", "property": "band gap", "method": {"name": "HSE06, without phonons or spin–orbit coupling, but for the values that name the coupling", "program": "Our DFT code (and our DFT code for the ground state's spin–orbit coupling)", "known_error": "In our tests on 56 compounds of Tl, Pb or Bi, HSE06 without spin–orbit coupling missed the measured gap by 0.5 eV on average, and was usually too wide."}, "notes": ["Real 4f levels can lie within the gap, and absorb light below it.", "In our tests on 16 gaps under 4 eV, HSE06 with the coupling was 0.2 eV narrower than measured on average, and it can be 1 eV narrower in an ionic crystal.", "Coordinates of k are in the reciprocal axes of the conventional cell.", "The remaining notes are on the crystal's structure and ground state.", "Er is calculated as trivalent, with its 4f electrons held in the core, so their moment and levels are left out. Its PAW file is pslibrary's, regenerated with an added f projector that was set by agreement with VASP."], "structure": {"cell": {"a": 7.018, "b": 12.157, "c": 7.746, "beta": 107.55}, "sites": [["Tl", "2a", 0, 0, 0], ["Tl", "4g", 0, 0.3322, 0], ["Er", "2d", 0, 0.5, 0.5], ["Bi", "4h", 0, 0.1665, 0.5], ["S", "4i", 0.2466, 0, 0.7074], ["S", "8j", 0.2296, 0.3386, 0.7059]], "relaxed_in": "r²SCAN+rVV10", "starting_structure": "a calculated one from the Alexandria database"}, "values": {"band_gap_eV": 1.49, "gap_type": "indirect", "valence_top_at": "zone-boundary point k = (0, 0, 0.5)", "conduction_bottom_at": "zone-boundary point k = (0, 1, 0)", "least_direct_gap_eV": 1.93, "least_direct_gap_at": "zone-boundary point k = (0, 1, 0)", "band_gap_with_spin_orbit_eV": 1.15, "least_direct_gap_with_spin_orbit_eV": 1.56}, "ground_state": {"method": "r²SCAN+rVV10", "program": "Our DFT code, and our DFT code for spin–orbit coupling", "energy_above_hull_meV_per_atom": 0, "band_gap_eV": 1.17, "band_gap_with_spin_orbit_eV": 0.83, "magnetic_order_without_4f_moments": "none"}, "notes_on_the_results": {"notes": ["The gap with spin–orbit coupling is HSE06's, less the 0.34 eV that the coupling takes from the gap in r²SCAN+rVV10 on this structure. That is only an estimate. The least direct gap with it is estimated in the same way. HSE06 itself wasn't run with the coupling, which the build that ran it can't add with 4f electrons in the core.", "The remaining notes are on the crystal's structure and ground state.", "The earlier builds can't add it with PAW files that hold 4f electrons in the core. The two runs' gaps are 0.83 eV with the coupling and 1.17 eV without it, and the gap that is given adds that change to the ground state's own."]}, "run_times": {"this_property": ["Our DFT code, HSE06 single point with band energies (12 atoms, 48 k-points, bands at 2 k-points): 2.8 min on 16 vCPUs (Intel Xeon)."]}}